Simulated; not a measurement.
{"formula": "Y2MnIr3Si4", "space_group": "P-4m2", "property": "Bader charges", "method": {"name": "r²SCAN, with Bader's analysis of the density", "program": "our DFT code", "known_error": "In our tests on over 100 crystals, our DFT code's and VASP's mean charges of an element differed by 0.01 e in the median, and by about 0.3 e at most, in perchlorates, where our DFT code's match a calculation with all the electrons."}, "notes": ["Sites are numbered by element in the order of the structure's list, and are given only where an element's atoms differ by 0.05 e or more.", "A Bader charge is not an oxidation state: in a salt it's usually smaller, and in an alloy it also counts how the atoms share the space.", "Our own script averages the atoms' charges, and gives any maximum of the density on a bond between two like atoms of a non-metal or metalloid to those atoms.", "Electrons between the atoms, as in an electride, count as an atom's unless the density has a maximum there.", "The values leave out spin–orbit coupling.", "The remaining notes are on the crystal's structure and ground state.", "r²SCAN can give a metal moments that are too large, or that the real one lacks, and can choose the wrong order."], "values": {"mean_charges_e": {"Y": 1.8, "Mn": 0.49, "Ir": -2.32, "Si": 0.72}, "charges_of_unlike_sites_e": {"Ir1": -1.74, "Ir2": -2.61, "Si1": 1.24, "Si2": 1.31, "Si3": 0.16}, "mean_basin_volumes_Å3": {"Y": 14.5, "Mn": 12.7, "Ir": 25.2, "Si": 12.4}}, "structure": {"cell": {"a": 4.058, "c": 10.127}, "sites": [["Y", "2g", 0, 0.5, 0.2537], ["Mn", "1a", 0, 0, 0], ["Ir", "1b", 0.5, 0.5, 0], ["Ir", "2g", 0, 0.5, 0.6262], ["Si", "1c", 0.5, 0.5, 0.5], ["Si", "1d", 0, 0, 0.5], ["Si", "2g", 0, 0.5, 0.8618]], "relaxed_in": "r²SCAN", "starting_structure": "a calculated one from the Alexandria database"}, "ground_state": {"method": "r²SCAN", "program": "our DFT code", "energy_above_hull_meV_per_atom": 60, "magnetic_order": "antiferromagnetic"}, "run_times": {"this_property": ["Our DFT code, r²SCAN single point with Bader charges (20 atoms, 280 k-points, spin-polarised): 56 s on 16 vCPUs (AMD EPYC)."]}}